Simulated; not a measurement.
{"formula": "BaAg2O4", "space_group": "I4_1/a", "property": "electronic permittivity and Born charges", "method": {"name": "HSE06 perturbation theory, with the ions held, on the structure from r²SCAN", "program": "dft", "known_error": "In our tests of HSE06 on 19 crystals without moments, the electronic permittivity was typically 2% from the measured one, and at worst 35% too low."}, "notes": ["The indices and the reflectance, at normal incidence, hold well below the gap and above the vibrations, and the polarisability is by Clausius and Mossotti's relation. A single permittivity is a mean over directions, and the single index and the reflectance follow from the mean electronic permittivity. The principal indices are listed lowest first, and the birefringence is their spread.", "Tensors have x along a and y in the plane of a and b, and a Born tensor is that of the atom at its site's listed position, with a row for each direction of the field.", "The structure's stability wasn't tested in HSE06.", "The remaining notes are on the crystal's structure and ground state.", "In our tests on oxides and fluorides of Cu or Ag that is beyond divalent, the gap in r²SCAN was typically 45 to 65% narrower than HSE06's, which may itself be too wide."], "caution": "Some of these results are doubtful; see the notes after them.", "values": {"electronic_permittivity": 6.28, "refractive_index": 2.51, "principal_refractive_indices": [2.318, 2.318, 2.843], "birefringence": 0.525, "reflectance_below_the_gap": 0.184, "electronic_polarisability_Å3_per_formula_unit": 16.1, "electronic_permittivity_tensor": [[5.37, 0, 0], [0, 5.37, 0], [0, 0, 8.09]], "born_charges_e": [{"site": "Ag", "mean": 2.34, "tensor": [[2.92, 0.79, -0.47], [0.84, 0.9, 1.14], [0.8, 0.49, 3.2]]}, {"site": "Ba", "mean": 2.81, "tensor": [[2.89, -0.07, 0], [0.07, 2.89, 0], [0, 0, 2.65]]}, {"site": "O", "mean": -1.87, "tensor": [[-1.54, 0.5, 0.72], [0.44, -1.82, -0.71], [0.72, -0.8, -2.26]]}]}, "structure": {"origin_choice": 2, "cell": {"a": 6.41, "c": 10.29}, "sites": [["Ag", "8c", 0, 0, 0], ["Ba", "4b", 0, 0.25, 0.625], ["O", "16f", 0.1413, 0.0159, 0.8267]], "relaxed_in": "r²SCAN", "starting_structure": "a calculated one from the Open Quantum Materials Database"}, "ground_state": {"method": "r²SCAN", "program": "dft", "energy_above_hull_meV_per_atom": 0, "magnetic_order": "none"}, "notes_on_the_results": {"notes": ["Where the gap without exact exchange is narrow or closed, as it is here, HSE06's electronic permittivity can be far off."]}, "run_times": {"this_property": ["HSE06 single point (14 atoms, 4×4×4 k-mesh): 22 s on 16 vCPUs (AMD EPYC).", "HSE06 DFPT permittivity and Born charges with their ground state (14 atoms, 4×4×4 k-mesh, further k-points of its own for the field's response): 66 s on 32 vCPUs (AMD EPYC).", "Together these used 41 vCPU-minutes."]}}